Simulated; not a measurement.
{"formula": "Ca2Mn(AsO4)2·2H2O", "space_group": "P2_1/c", "property": "orbital make-up of the electronic states", "method": {"name": "r²SCAN+U (U = 1.7 eV on Mn), with Löwdin's projections of the states", "program": "our DFT code", "known_error": "In our tests on eleven compounds of Cr to Ni, VASP's U, which acts on other orbitals than our DFT code's, gave the d states 1 to 9 points more of the valence edge, in one made the lowest empty state another band's, and moved the d states' centre up by up to 0.4 eV and the anion's p down by up to 0.6 in the five where those were compared, while another choice of orbitals often changes a share by 10 to 60% of itself."}, "notes": ["Our DFT code projects the states on free atoms' orbitals, made orthogonal by Löwdin's method, and our own script averages over energy, so counts and shares are approximate.", "A shell's centre is the mean energy of the middle 80% of its filled states, over all its element's atoms, and its marks are the means around their 10% and 90% points. Its count includes its share of the bonds, so a formally empty shell has one too.", "What a shell has below the lowest energy that is counted, as in the 2s bands of N, O and F, is left out, so its count can be short.", "Energies are from the valence-band top, and states are counted down to −12 eV, or −17 for As 4s. A shell may have gaps between its marks, so its centre is a mean and needn't be a level. Weight in a distant band can pull a mark far out, and the centre too.", "The U lowers the filled states of the shell that it acts on and raises the empty ones, so these figures depend on its size.", "The shares of the highest filled and the lowest empty state are means over any states that are degenerate with them. Those within 0.3 eV can differ, since a flatter band nearby can outweigh that state.", "The empty d shell of Ca is projected on for the shares, and not for the counts.", "The d shell of Ca is wide enough to take in part of the neighbours' states, so its weight in the filled states can be too high.", "The remaining notes are on the crystal's structure and ground state.", "In our tests on oxides of divalent Mn or Ni, the gap in r²SCAN with a U was mostly too narrow, by up to 1.8 eV.", "r²SCAN+U can choose the wrong magnetic order, or give one to a crystal that really has none."], "caution": "Some of these results are doubtful; see the notes after them.", "structure": {"cell": {"a": 5.887, "b": 12.954, "c": 5.689, "beta": 108.2}, "sites": [["Ca", "4e", 0.4314, 0.1187, 0.7536], ["Mn", "2a", 0, 0, 0], ["H", "4e", 0.1067, 0.2111, 0.994], ["H", "4e", 0.3141, 0.1564, 0.1928], ["As", "4e", 0.2241, 0.622, 0.0746], ["O", "4e", 0.0492, 0.1731, 0.4988], ["O", "4e", 0.1963, 0.1435, 0.0283], ["O", "4e", 0.2461, 0.5357, 0.8563], ["O", "4e", 0.2905, 0.5559, 0.3468], ["O", "4e", 0.4446, 0.7075, 0.0801]], "relaxed_in": "r²SCAN+U (U = 1.7 eV on Mn)", "starting_structure": "a calculated one from the Materials Project"}, "values": {"filled_shells": {"Mn 3d": {"electrons_per_atom": 5.2, "centre_eV": -2.07, "lower_mark_eV": -4.7, "upper_mark_eV": -0.2}, "H 1s": {"electrons_per_atom": 0.4, "centre_eV": -8.17, "lower_mark_eV": -9.4, "upper_mark_eV": -5.6}, "As 4s": {"electrons_per_atom": 0.5, "centre_eV": -9.37, "lower_mark_eV": -9.6, "upper_mark_eV": -8.1}, "As 4p": {"electrons_per_atom": 1.2, "centre_eV": -5.65, "lower_mark_eV": -6.6, "upper_mark_eV": -4.2}, "O 2p": {"electrons_per_atom": 5.1, "centre_eV": -3.78, "lower_mark_eV": -7.5, "upper_mark_eV": -1.9}}, "shares_within_0.3_eV_of_the_valence_band_top_percent": {"Mn 3d": 57, "O 2p": 37, "As 4p": 1, "Ca 3d": 1, "the rest": 5}, "shares_within_0.3_eV_of_the_conduction_band_bottom_percent": {"As 4s": 17, "O 2p": 16, "H 1s": 4, "Ca 3d": 1, "Mn 3d": 1, "the rest": 61}, "shares_of_the_highest_filled_state_percent": {"Mn 3d": 56, "O 2p": 38, "As 4p": 1, "the rest": 4}, "shares_of_the_lowest_empty_state_percent": {"As 4s": 16, "O 2p": 13, "H 1s": 4, "Ca 3d": 1, "Mn 3d": 1, "the rest": 65}}, "ground_state": {"method": "r²SCAN+U", "program": "our DFT code", "energy_above_hull_meV_per_atom": 0, "magnetic_order": "antiferromagnetic"}, "notes_on_the_results": {"notes": ["The rest of the states lies in shells that aren't named, such as most elements' outer s, or in no orbital, as between the atoms. At the conduction-band bottom it is so large that the named shells are a poor description. Most metals' empty p shells aren't projected on, so their neighbours' counts and shares take in part of that weight."]}, "run_times": {"this_property": ["Our DFT code, r²SCAN+U single point with density of states, 2 runs (76 atoms, 45 k-points, 250-point k-mesh for the density of states, spin-polarised): 21 to 23 min each on 16 vCPUs (AMD EPYC).", "Of these, the runs added for the analysis of the shells (methods run: r²SCAN+U) used 6.1 vCPU-hours.", "Of these, the runs added for the analysis of the band edges (methods run: r²SCAN+U) used 5.6 vCPU-hours.", "A calculation may also rest on runs that weren't added for it."]}}